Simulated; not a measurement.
{"formula": "VW2Pt8", "space_group": "C2/m", "property": "altermagnetism and spin splitting", "method": {"name": "r²SCAN", "program": "dft", "known_error": "Its classing of a given order agreed with a second analysis for all 137 antiferromagnets in our tests, so it is as sure as the calculated order and structure."}, "notes": ["The values leave out spin–orbit coupling.", "The remaining notes are on the crystal's structure and ground state.", "r²SCAN can give a metal moments that are too large, or that the real one lacks, and can choose the wrong order."], "structure": {"cell": {"a": 14.164, "b": 3.913, "c": 6.239, "beta": 105.82}, "sites": [["V", "2a", 0, 0, 0], ["W", "4i", 0.2761, 0, 0.3626], ["Pt", "4i", 0.0958, 0, 0.447], ["Pt", "4i", 0.1814, 0, 0.9156], ["Pt", "4i", 0.3614, 0, 0.8097], ["Pt", "4i", 0.4532, 0, 0.2663]], "relaxed_in": "r²SCAN", "starting_structure": "a calculated one from the Alexandria database"}, "values": {"is_altermagnet": false, "largest_spin_moment_within_a_sphere_μB": 1.49}, "ground_state": {"method": "r²SCAN", "program": "dft", "energy_above_hull_meV_per_atom": 60, "magnetic_order": "antiferromagnetic"}, "notes_on_the_results": {"notes": ["In the calculated order, spins are parallel out to 3.91 Å, and opposed in all of the V–V pairs at 6.24 Å and in none at 7.35 Å. The real crystal's pattern can be another.", "It isn't an altermagnet, since a translation takes one spin's atoms to the other's, which makes the two spins' bands the same at every k-point. None of the orders that were searched is one."]}}